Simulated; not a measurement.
{"formula": "VCrFeAl", "space_group": "F-43m", "property": "magnetic moments under pressure", "method": {"name": "r²SCAN, from cells of slightly less and more volume with the shape and atoms relaxed, at 0 K", "program": "dft", "known_error": "In our tests of r²SCAN on three strongly magnetic metals, the net moment's fall with pressure was within 12% of the measured one in two of them, but three times too small in YFe₂, and in 29 crystals whose d ln m/d ln V was 1 or more, another meta-GGA found no magnetic order in half, and typically differed by a factor of two in the rest."}, "notes": ["r²SCAN can give V, Cr or Mn moments that are too large, or that the real metal lacks, and may then make it far too soft. In one test, on ten metals in which a third or more of the atoms were of those elements and had at least 1 μB, three bulk moduli were 24 to 43% below the measured ones, and the rest within 18%.", "The remaining notes are on the crystal's structure and ground state.", "r²SCAN puts the magnetic metals Cr, Fe and Co too low in energy beside many of their compounds, so one that has been made can seem unstable, most of all where that element is among its competing phases.", "r²SCAN can give a metal moments that are too large, or that the real one lacks, and can choose the wrong order."], "values": {"log_moment_slope_with_log_volume": 2.18, "hydrostatic_bulk_modulus_GPa": 162}, "structure": {"cell": {"a": 5.84}, "sites": [["V", "4a", 0, 0, 0], ["Cr", "4c", 0.25, 0.25, 0.25], ["Fe", "4d", 0.75, 0.75, 0.75], ["Al", "4b", 0.5, 0.5, 0.5]], "relaxed_in": "r²SCAN", "starting_structure": "a calculated one from the Open Quantum Materials Database"}, "ground_state": {"method": "r²SCAN", "program": "dft", "energy_above_hull_meV_per_atom": 58, "magnetic_order": "ferrimagnetic"}, "notes_on_the_results": {"notes": ["With 2% less and more volume (steps of 0.02 in ln V), and the shape and atoms relaxed, in the same magnetic order, the pressure changes by +3.45 and −3.04 GPa, which is a bulk modulus of 162 GPa.", "The integral of the spin density's size, which is 1.29 μB per atom, changes by −4.06% when squeezed and by +4.66% when stretched, so d ln m/d ln V is 2.18. The net moment changes by −0.002 and +0.013 μB per formula unit."]}, "run_times": {"this_property": ["r²SCAN relaxation in a fixed cell, 3 runs (4 atoms, 16×16×16 k-mesh, spin-polarised, 1 step): 6 to 12 s each on 16 vCPUs, summing to 25 s."]}}